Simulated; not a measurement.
{"formula": "Ta2MoCo", "space_group": "P4/mmm", "property": "magnetic ground state among collinear orders", "method": {"name": "r²SCAN", "program": "our DFT code", "known_error": "On metals of V to Ni other than oxides and halides in our tests, it told rightly whether a magnet has a net moment or is an antiferromagnet in 82 of 96, made strong magnets' net moments 14% too large on average, and gave moments to 13 of 22 that have no magnetic order. Its competing phases and elements may have used any of our builds. Put on one zero, their energies agreed within 0.13 meV per atom in nine of ten, but about one magnetic run in fifty ended in another state."}, "notes": ["The moments are spins alone, and a site's is that within a sphere whose radius is about 0.4 of its atom's shortest bond.", "The values with spin–orbit coupling rest on a further run, with no atom moved and the spins started along c. All the others leave it out.", "The polarisation is averaged over about 0.1 eV.", "Moments that are too large can reverse the polarisation's sign, as they do in iron.", "r²SCAN puts the magnetic metals Cr, Fe and Co too low in energy beside many of their compounds, so one that has been made can seem unstable, most of all where that element is among its competing phases.", "In our tests r²SCAN made most magnetic metals' net moments too large, a few by over half. A weak moment can be several times too large, and even a large one may not be real."], "caution": "Some of these results are doubtful; see the notes after them.", "structure": {"cell": {"a": 3.186, "c": 6.157}, "sites": [["Ta", "2g", 0, 0, 0.2544], ["Mo", "1c", 0.5, 0.5, 0], ["Co", "1d", 0.5, 0.5, 0.5]], "relaxed_in": "r²SCAN", "starting_structure": "a calculated one from the Alexandria database"}, "values": {"magnetic_order": "ferromagnetic", "kind_of_order_is_decided_in_this_method": true, "net_moment_μB_per_formula_unit": 1.23, "magnetisation_T": 0.23, "site_moments_μB": {"Mo": -0.1, "Co": 1.53}, "spin_polarisation_at_fermi_level_percent": 60, "with_spin_orbit": {"sizes_of_spin_moments_μB": {"Co": 1.53}, "net_spin_moment_μB_per_formula_unit": 1.23}, "without_it_on_the_same_k_points": {"sizes_of_spin_moments_μB": {"Co": 1.53}, "net_spin_moment_μB_per_formula_unit": 1.21}, "list_of_orders": [{"order": "parallel spins", "energy_meV_per_magnetic_atom": 0}, {"order": "spins opposed in none of the Co–Co pairs at 3.19 Å and half at 6.16 Å", "energy_meV_per_magnetic_atom": 12.6}, {"order": "spins opposed in none of the Co–Co pairs at 3.19 Å and all at 6.16 Å", "energy_meV_per_magnetic_atom": 25}, {"order": "spins opposed in half of the Co–Co pairs at 3.19 Å and none at 6.16 Å", "energy_meV_per_magnetic_atom": 57}, {"order": "spins opposed in all of the Co–Co pairs at 3.19 Å and none at 6.16 Å", "energy_meV_per_magnetic_atom": 64}]}, "ground_state": {"method": "r²SCAN", "program": "our DFT code", "energy_above_hull_meV_per_atom": 30}, "repeats": [{"of": "relaxation and ground state", "report": ["VASP relaxed Ta₂MoCo again in r²SCAN, from our DFT code's structure but with its own starting spins, with VASP's own PAW files and energies of the elements. Our DFT code's values are in brackets.", "It has space group P4/mmm, with a = 3.184 Å (3.186 Å), c = 6.152 Å (6.157 Å), and no atom shifted by more than 0.001 Å within the cell.", "Formation energy: −0.175 eV per atom (−0.173).", "Volume: 15.59 Å³ per atom (15.62).", "Net moment: 1.22 μB per formula unit (1.23).", "Largest site moment: 1.53 μB (1.53).", "Magnetism: ferromagnetic, with a net moment of 1.22 μB per formula unit (μ₀M = 0.228 T). The moments within atomic spheres, whose radii are about 0.4 of each atom's shortest bond and so grow with it, are Mo −0.10, Co 1.53 μB.", "This is the lowest state found from eight collinear starts. On the structure relaxed from parallel spins, rougher runs with fewer k-points give the states these energies in meV per Co, by the share of Co–Co pairs that are opposed: parallel, 0; none at 3.18 Å and half at 6.15 Å, +14.0; none at 3.18 Å and all at 6.15 Å, +29; half at 3.18 Å and none at 6.15 Å, +51; all at 3.18 Å and none at 6.15 Å, +57. With each relaxed and with the full k-points, the best other state of short period (none at 3.18 Å and all at 6.15 Å) lies 26 meV per Co higher. An order that turns over less often, as with two layers up and two down, or unevenly, as with one spin in four, lies closer to parallel spins, at +12.9 meV per Co with the full k-points, but isn't counted as the best other state. The list leaves out further states, from +77 up.", "VASP gave no result for the bands, so that hasn't been repeated."], "run_times": {"this_calculation": ["VASP, r²SCAN single point, 27 runs (light settings): from 57 s (4 atoms, 512 k-points) to 22 min (16 atoms, 98 k-points, spin-polarised) on 4 vCPUs, summing to 2.0 h.", "VASP, r²SCAN single point, 5 runs (spin-polarised): from 8.8 min (8 atoms, 400 k-points) to 66 min (16 atoms, 576 k-points) on 16 vCPUs (AMD EPYC), summing to 3.1 h.", "The learned potential PET-OMat, finite-difference Hessian to precondition DFT's relaxation, 16 runs: from 6 s (8 atoms) to 12 s (16 atoms) on 4 vCPUs, summing to 2.7 min.", "VASP, r²SCAN relaxation, 15 runs: from 2.8 min (4 atoms, 300 k-points, spin-polarised, 2 steps) to 47 min (8 atoms, 196 k-points, spin-polarised, 2 steps) on 16 vCPUs, summing to 4.6 h.", "VASP, r²SCAN relaxation, 2 runs (16 atoms, spin-polarised, 2 steps): 37 min (432 k-points) and 39 min (576 k-points) on 32 vCPUs.", "VASP, r²SCAN single point with band energies, 3 runs (4 atoms, 2,304 k-points, bands at 186 k-points, spin-polarised): 5.6 to 8.0 min each on 16 vCPUs, summing to 20 min.", "Together these used 177 vCPU-hours."]}}], "notes_on_the_results": {"notes": ["By their coarse meshes of k-points, the list's energies can be several meV off.", "This is the lowest state found from eight collinear starts. The list's distances and energies, per Co, are from rougher runs with fewer k-points, on the structure relaxed from parallel spins. With the two compared states relaxed and with the full k-points, the best other state of short period (spins opposed in none of the pairs at 3.19 Å and all at 6.16 Å) lies 28 meV per Co higher. An order that turns over less often, as with two layers up and two down, or unevenly, as with one spin in four, lies closer to parallel spins, at +13.9 meV per Co with the full k-points, but isn't counted as the best other state. The list leaves out further states, from +79 up."]}}